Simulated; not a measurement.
{"formula": "SrPbZn2F8", "space_group": "I-4", "property": "refractive index and optical absorption", "method": {"name": "r²SCAN with spin–orbit coupling, by independent particles, with the shift that would give HSE06's gap without the coupling, and without excitons, local fields or phonons", "program": "dft", "known_error": "In our tests it missed 15 measured gaps of compounds of Tl, Pb or Bi by 0.4 eV on average, mostly too low, and eight refractive indices were 4% too high."}, "notes": ["Each transition is smeared by 0.1 eV, which limits how well an onset is placed.", "In our tests on five halides of Tl or Pb, HSE06's gap with the coupling was 0.4 to 1.0 eV narrower than the measured one.", "The remaining notes are on the crystal's structure and ground state.", "Without spin–orbit coupling, the gap in r²SCAN of a halide of Tl or Pb is typically about 10% too narrow.", "With spin–orbit coupling a gap in r²SCAN is usually too narrow, so it needn't be nearer the real one than the gap without."], "values": {"refractive_index_at_long_wavelengths": 1.59, "electronic_permittivity": 2.51, "refractive_index_at_589_nm": 1.6, "birefringence_at_long_wavelengths": 0.002, "birefringence_at_589_nm": 0.003, "abbe_number": 49, "onset_of_direct_absorption_at_1_per_μm_eV": 6.22, "onset_above_band_gap_eV": 0.0, "onset_of_direct_absorption_at_10_per_μm_eV": 6.28, "direct_absorption_at_589_nm_per_μm": 0, "efficiency_of_an_ideal_solar_cell_0.5_μm_thick_by_direct_absorption_percent": 0.0}, "structure": {"cell": {"a": 5.476, "c": 11.723}, "sites": [["Sr", "2a", 0, 0, 0], ["Pb", "2c", 0, 0.5, 0.25], ["Zn", "2b", 0, 0, 0.5], ["Zn", "2d", 0, 0.5, 0.75], ["F", "8g", 0.1615, 0.2499, 0.8368], ["F", "8g", 0.1675, 0.7497, 0.4162]], "relaxed_in": "r²SCAN", "starting_structure": "a calculated one from the Alexandria database"}, "ground_state": {"method": "r²SCAN", "program": "dft", "energy_above_hull_meV_per_atom": 23, "magnetic_order": "none"}, "notes_on_the_results": {"notes": ["Every transition is moved up by 1.11 eV, which without the coupling would make the least direct gap 6.55 eV, as in HSE06. The coupling narrows r²SCAN's least direct gap by 0.33 eV, to 5.11 eV, which the shift makes 6.22 eV. It narrows r²SCAN's band gap by 0.33 eV, and the same change turns the 6.55 eV in HSE06 into 6.22 eV.", "Up to 13 eV, the mean ε₂, smoothed by 0.1 eV, has peaks of 2.7 at 6.5 eV, 2.7 at 7.7 eV, 1.9 at 8.7 eV and 1.5 at 10.9 eV.", "Without the coupling, by the same functional and shift, absorption would reach 1 per μm at 6.55 eV, which is at its band gap of 6.55 eV; the index at 589 nm would be 1.59; the Abbe number would be 53.7; a film's efficiency would be 0.0%."]}, "run_times": {"this_property": ["r²SCAN single point, 2 runs (12 atoms): 5 s (75 k-points) and 15 s (200 k-points) on 4 vCPUs.", "HSE06 single point with band energies (12 atoms, 32 k-points, bands at 2 k-points): 16 s on 16 vCPUs (Intel Xeon).", "r²SCAN+SOC single point with band energies (12 atoms, 75 k-points, with a search for the band edges over many further k-points): 9 s on 16 vCPUs (AMD EPYC).", "r²SCAN+SOC single point with independent-particle optics (12 atoms, 75 k-points, 4,800-point k-mesh for the optics, 190 bands): 10 min on 16 vCPUs (Intel Xeon).", "r²SCAN single point with independent-particle optics (12 atoms, 75 k-points, 4,800-point k-mesh for the optics, 95 bands): 2.8 min on 16 vCPUs (AMD EPYC).", "r²SCAN single point with independent-particle optics (12 atoms, 5×5×5 k-mesh, 95 bands, k·p interpolation between the k-points): 58 s on 4 vCPUs (Intel Xeon).", "Together these used 3.7 vCPU-hours."]}}